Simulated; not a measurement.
{"film": "amorphous InGaZnO₄", "defect": "an oxygen vacancy", "method": "Plane-wave PAW DFT in VASP 6.6.1, with the potentials In_d, Ga_d_GW, Zn, O and H, at 450 eV, in a periodic amorphous cell of about 72 metal atoms, made self-consistent at the one k-point (¼, ¼, ¼). Each run begins with a rough one in PBEsol, which in a charged cell gives a BRMIX warning, as it starts from neutral atoms. Every run is a single point at a structure that r²SCAN relaxed in our DFT code, in a cell that a learned potential had quenched. A defect's structure is a minimum from a search about one site. It needn't be the lowest there, nor its charge the stable one. The cell has one defect for about 100 O, and a uniform background cancels any charge. Its O are matched to the perfect film's by the least movement, which also names any vacant site, and a distance from the defect is from the nearest of that site and its H. r²SCAN and LAK are meta-GGAs, and HSE06 is a screened hybrid. A hyperfine coupling, as ESR or ENDOR sees it, is between the cell's one unpaired electron and a nucleus, with the atoms at rest, scalar relativity and no spin–orbit coupling. It has an isotropic (Fermi contact) part and a dipolar one, and its principal values include both. The core's polarisation is included for O, and left out for the metals. The nuclear g-factors are 5.586 for ¹H, −0.758 for ¹⁷O, 1.231 for ¹¹⁵In, 1.344 for ⁶⁹Ga and 0.350 for ⁶⁷Zn, from PySCF's table. An atom's spin is that within its own sphere, so the atoms' spins add up to less than one, and H's small sphere holds only about 37% of a neutral H atom's. The spread is the share of the atoms over which the spin lies, by the participation ratio of their spins' sizes. The pattern's standard deviation is that in field of all the ESR lines together, resolved splittings included, from the couplings of all the cell's In, Ga and H, taken as those isotopes, over all directions, at a g of 2 and in a much greater field. It isn't one line's width, and where one nucleus gives most of it, ESR may see separate lines. In, Ga and Zn count as bonded to O within 2.65, 2.35 and 2.5 Å, and to H within 2.45, 2.2 and 2.25, and H to O within 1.3.", "film's_making": "The film is modelled by 8 cubic, periodic and stoichiometric cells of 168 atoms, with no surface and no hydrogen of their own. A learned potential cooled each from a melt, at 10 K/ps from 1,900 to 700 K, at no pressure. r²SCAN relaxed the cells to zero pressure, though a cube keeps a shear stress of about 1 GPa, and aged them: it put a vacancy (neutral, and +2) or a proton at each O, or a hydride beside each metal atom, relaxed, undid that and relaxed again, and kept any form that was over 0.04 eV lower with no O–O or metal–metal bond. A wider search can still find lower ones. A sputtered or ALD film isn't made so, and its structure may differ.", "known_errors": "Such a form is almost never the stable one, and many sites have none. Of about 2,100, 99% lay over the mean of the two neighbouring charges in HSE06, and a neutral H atom by 1.7 to 3.2 eV. In eight small radicals in r²SCAN, each element's largest principal values were on average within 3% of those of PySCF with all electrons. In another, whose spin lies in a p orbital of O, r²SCAN's isotropic part there was 50% too large, and HSE06's 4%. At a Zn with spin in its d shell, the core's term that is left out can exceed the isotropic coupling. In six defects' cells in r²SCAN, four k-points moved the largest isotropic coupling by at most 3%, though in three the gap closed, so a larger cell, which wasn't tried, might not hold the electron so. LAK's and HSE06's values are at r²SCAN's structure, and would differ at their own. No second code has repeated a film.", "lab_check": "Against the largest principal values at ten nuclei, of interstitial Zn in ZnSe, H in CaF₂, muonium in MgO and the radicals ZnH, GaO and InO, HSE06's median miss was 5%, with eight within 30%, which passes our bars of 15% and three quarters. r²SCAN's was 5%, and LAK's 6%. But the only Ga and In among them, in GaO and InO, were 46 and 68% too small in HSE06, 30 and 44% in r²SCAN, and 10 and 12% in LAK. We found no measured coupling of a vacancy, or in a film.", "series": "Hyperfine couplings: oxygen vacancies in amorphous InGaZnO₄", "cell": {"name": "cell 2, site 100", "atoms_with_no_defect": "In24 Ga24 Zn24 O96", "side_Å": 12.93, "film's_density_g/cm³": 5.84}, "charge": "+1", "metals_about_the_vacant_site_in_the_perfect_film": "InGaZn", "atoms_within_4_Å_of_the_defect_or_described_below,_by_their_numbers_in_this_cell,_xyz_in_Å": "the vacant site: 0.00 0.00 0.00; In 7: -1.11 0.43 1.46; Zn 69: 1.18 -1.56 0.75; O 91: 0.45 1.98 0.82; Ga 36: 1.63 1.48 -0.49; O 116: -2.42 -0.90 -0.10; O 143: 2.01 0.06 -1.68; O 139: -0.37 -2.69 1.00; In 1: -2.57 0.88 -1.29; O 166: -0.48 -2.34 -2.17; O 123: 1.10 2.58 -1.88; O 136: -2.96 1.36 0.90; O 118: 2.43 -1.11 2.08; In 3: -1.76 -2.90 -0.61; O 120: -1.28 -0.80 3.21; O 164: -1.81 2.91 -1.20; O 81: 3.37 1.38 0.28; O 153: 2.06 -3.06 -0.16; O 159: -0.73 1.93 3.14; O 155: -2.20 0.14 -3.17; Ga 46: 1.11 2.73 2.52; In 8: 2.56 -2.21 3.91; In 18: 1.71 1.14 -3.51", "about_this_form": ["In r²SCAN this form's highest filled level lies over the conduction edge or within 0.6 eV of it, so in a larger cell the band may take its electrons."], "electrons": "one more than O²⁻, OH⁻, H⁻ and H₂ need", "energy_over_the_mean_of_the_two_neighbouring_charges'_forms_in_HSE06_in_dft,_which_is_positive_if_this_form_is_never_the_stable_one_eV": 0.6, "spin's_spread": {"r²SCAN": 0.063, "LAK": 0.055, "HSE06": 0.048}, "atom_with_the_most_spin_in_its_sphere": {"r²SCAN": "In 7", "LAK": "In 7", "HSE06": "In 7"}, "nuclei,_which_are_any_H_and_the_atoms_with_the_most_spin_or_contact_density": [{"nucleus": "¹¹⁵In of atom 7", "neighbours": "O at 2.15, 2.15, 2.28, 2.28 and 2.43 Å; nearest metal Zn at 2.98 Å", "from_the_defect_Å": 1.89, "in_the_perfect_film": "O at 2.09, 2.10, 2.10, 2.15 and 2.24 Å; nearest metal Zn at 2.92 Å", "moved_from_there_Å": 0.47, "spin_in_s,_p_and_d": {"r²SCAN": "0.109 0.043 0.002", "LAK": "0.116 0.050 0.000", "HSE06": "0.133 0.045 0.004"}, "isotropic_coupling_MHz": {"r²SCAN": 3429, "LAK": 3415, "HSE06": 3824}, "principal_values_MHz": {"r²SCAN": [3383, 3385, 3520], "LAK": [3360, 3365, 3522], "HSE06": [3772, 3774, 3928]}}, {"nucleus": "¹⁷O of atom 91", "neighbours_(and_how_many_O_each_metal_has)": "Ga at 1.84 Å (4 O), Ga at 1.97 Å (5 O), In at 2.28 Å (5 O), In at 2.45 Å (6 O)", "from_the_defect_Å": 2.19, "in_the_perfect_film": "Ga at 1.91 Å (5 O), Ga at 1.95 Å (5 O), In at 2.23 Å (6 O), In at 2.24 Å (5 O)", "moved_from_there_Å": 0.37, "spin_in_s,_p_and_d": {"r²SCAN": "0.012 0.062 0.000", "LAK": "0.012 0.070 0.000", "HSE06": "0.014 0.063 0.000"}, "isotropic_coupling_MHz": {"r²SCAN": -112, "LAK": -115, "HSE06": -123}, "principal_values_MHz": {"r²SCAN": [-99, -100, -137], "LAK": [-102, -103, -140], "HSE06": [-110, -110, -150]}}, {"nucleus": "⁶⁷Zn of atom 69", "neighbours": "O at 1.88, 1.94 and 1.97 Å; nearest metal Zn at 2.95 Å", "from_the_defect_Å": 2.09, "in_the_perfect_film": "O at 1.93, 1.97, 1.98 and 2.01 Å; nearest metal Ga at 3.05 Å", "moved_from_there_Å": 0.16, "spin_in_s,_p_and_d": {"r²SCAN": "0.022 0.024 0.010", "LAK": "0.022 0.026 0.011", "HSE06": "0.023 0.025 0.009"}, "isotropic_coupling_MHz": {"r²SCAN": 101, "LAK": 96, "HSE06": 97}, "principal_values_MHz": {"r²SCAN": [94, 98, 110], "LAK": [89, 93, 107], "HSE06": [91, 94, 107]}}, {"nucleus": "¹⁷O of atom 116", "neighbours_(and_how_many_O_each_metal_has)": "Zn at 2.05 Å (4 O), In at 2.14 Å (5 O), In at 2.17 Å (6 O), In at 2.43 Å (5 O)", "from_the_defect_Å": 2.58, "in_the_perfect_film": "Zn at 1.95 Å (4 O), In at 2.10 Å (5 O), In at 2.12 Å (6 O)", "moved_from_there_Å": 0.69, "spin_in_s,_p_and_d": {"r²SCAN": "0.006 0.047 0.000", "LAK": "0.006 0.052 0.000", "HSE06": "0.007 0.048 0.000"}, "isotropic_coupling_MHz": {"r²SCAN": -55.3, "LAK": -56.3, "HSE06": -59.6}, "principal_values_MHz": {"r²SCAN": [-45.7, -46.1, -74.1], "LAK": [-46.7, -47.4, -75.0], "HSE06": [-49.3, -49.9, -79.7]}}, {"nucleus": "¹¹⁵In of atom 8", "neighbours": "O at 2.09, 2.11, 2.14, 2.17 and 2.21 Å; nearest metal Zn at 3.12 Å", "from_the_defect_Å": 5.17, "in_the_perfect_film": "O at 2.11, 2.12, 2.12, 2.17 and 2.21 Å; nearest metal Zn at 3.21 Å", "moved_from_there_Å": 0.07, "spin_in_s,_p_and_d": {"r²SCAN": "0.004 0.001 0.001", "LAK": "0.004 0.001 0.001", "HSE06": "0.004 0.001 0.001"}, "isotropic_coupling_MHz": {"r²SCAN": 125, "LAK": 103, "HSE06": 103}, "principal_values_MHz": {"r²SCAN": [123, 123, 128], "LAK": [101, 101, 106], "HSE06": [101, 101, 105]}}, {"nucleus": "¹¹⁵In of atom 18", "neighbours": "O at 2.05, 2.10, 2.13, 2.15 and 2.25 Å; nearest metal Ga at 3.04 Å", "from_the_defect_Å": 4.07, "in_the_perfect_film": "O at 2.06, 2.07, 2.13, 2.13 and 2.28 Å; nearest metal Ga at 3.11 Å", "moved_from_there_Å": 0.07, "spin_in_s,_p_and_d": {"r²SCAN": "0.003 0.001 0.000", "LAK": "0.003 0.001 0.000", "HSE06": "0.003 0.001 0.000"}, "isotropic_coupling_MHz": {"r²SCAN": 93.6, "LAK": 74.3, "HSE06": 76.2}, "principal_values_MHz": {"r²SCAN": [92.4, 92.7, 95.7], "LAK": [73.1, 73.3, 76.6], "HSE06": [75.0, 75.3, 78.4]}}], "ESR_pattern's_standard_deviation_mT": {"whole": {"r²SCAN": 352.9, "LAK": 351.1, "HSE06": 393.1}, "without_the_nucleus_that_adds_most": {"r²SCAN": 25.6, "LAK": 19.5, "HSE06": 21.4}}, "run_times": ["r²SCAN single point with spin, and hyperfine couplings, in VASP (167 atoms): 2,195 s on 16 vCPUs (Intel Xeon).", "LAK single point with spin, and hyperfine couplings, in VASP (167 atoms): 2,466 s on 16 vCPUs (AMD EPYC).", "HSE06 single point with spin, and hyperfine couplings, in VASP (167 atoms): 4,716 s on 32 vCPUs (AMD EPYC)."]}